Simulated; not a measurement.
{"series": "A film of tetragonal (P4mm) KNbO₃ (001), 17 cation planes thick, at the polar bulk's lattice, between Ir-ended IrAl(001) electrodes", "what_changes": "the film's endings", "about": "These values are gathered from the members' own records, and the series may have further members that aren't given here. A pair of members is compared in the methods that have both. The methods disagree on it if two put it in opposite orders, each by more than any stated margin, and it's otherwise too close to tell if one is within that margin. Signs are counted likewise. A percentage is null where the mean size is within the margin. Agreement between methods doesn't show that they're right.", "quantities": [{"quantity": "the electron barrier at the top electrode, with the polarisation pointing towards it, with HSE06's band edges, in eV", "methods_and_checks": ["Each is a shorted, periodic stack at 0 K, relaxed in r²SCAN+rVV10 in VASP from one domain, with interfaces that the learned potential PET-MAD proposed. The other methods are single points on that structure. The electrodes are strained onto the film, by amounts and in cells that can differ between members. An alloy is one ordered arrangement. A stack with an electrode of pure Fe, Co or Ni has collinear spin, and any other has no spin, even if it's magnetic. A barrier is the distance from the Fermi level to the film's band edge, extrapolated to its outermost cations along the straight line of the electrostatic potential at its middle's atoms, whose slope is the field. In a polar (001) fluorite that line is fitted with a tail from each face, which falls to 31% a plane, so its field is the one that the middle would have without the faces' distortions. The values with HSE06's edges are r²SCAN+rVV10's, moved by HSE06's shift of the edge in the film's bulk, so for one bulk their changes are r²SCAN+rVV10's own. These ideal interfaces miss our marks against measured ones, which are rough, oxidised and full of defects. Our 52 barriers with HSE06's edges are a mean of 0.6 eV (28%) off, counting three that we couldn't calculate as wholly wrong, and their changes between electrodes 0.47 eV (94%), with 71% of signs right. In GaN the Fermi level always came out too near the valence band, by up to 1.2 eV. In our own tests, HSE06 in the whole stack differed from its edges alone by a mean of 0.15 eV, and by up to 0.7 (25%). An electrode twice as thick moved two stacks' barriers by up to 0.07 eV (3%), and Quantum ESPRESSO matched VASP's PBEsol barriers to a mean of 0.01 eV (under 1%). Faces of nearly the same energy can have very different barriers, and the search can miss a lower one. Between HfO₂, Hf₀.₅Zr₀.₅O₂ and ZrO₂ on one electrode, beyond the usual shift between those films, 30% of the barriers differed by over 0.25 eV (14% of their mean), and the worst by 2.5 eV, which can reverse the change on switching. So such a difference may come from the face that was found, and not from the film or electrode."]}, {"quantity": "the electron barrier at the top electrode, with the polarisation pointing towards it, in eV", "methods_and_checks": ["Each is a shorted, periodic stack at 0 K, relaxed in r²SCAN+rVV10 in VASP from one domain, with interfaces that the learned potential PET-MAD proposed. The other methods are single points on that structure. The electrodes are strained onto the film, by amounts and in cells that can differ between members. An alloy is one ordered arrangement. A stack with an electrode of pure Fe, Co or Ni has collinear spin, and any other has no spin, even if it's magnetic. A barrier is the distance from the Fermi level to the film's band edge, extrapolated to its outermost cations along the straight line of the electrostatic potential at its middle's atoms, whose slope is the field. In a polar (001) fluorite that line is fitted with a tail from each face, which falls to 31% a plane, so its field is the one that the middle would have without the faces' distortions. These ideal interfaces miss our marks against measured ones, which are rough, oxidised and full of defects. Our 52 barriers with HSE06's edges are a mean of 0.6 eV (28%) off, counting three that we couldn't calculate as wholly wrong, and their changes between electrodes 0.47 eV (94%), with 71% of signs right. In GaN the Fermi level always came out too near the valence band, by up to 1.2 eV. In our own tests, HSE06 in the whole stack differed from its edges alone by a mean of 0.15 eV, and by up to 0.7 (25%). An electrode twice as thick moved two stacks' barriers by up to 0.07 eV (3%), and Quantum ESPRESSO matched VASP's PBEsol barriers to a mean of 0.01 eV (under 1%). Faces of nearly the same energy can have very different barriers, and the search can miss a lower one. Between HfO₂, Hf₀.₅Zr₀.₅O₂ and ZrO₂ on one electrode, beyond the usual shift between those films, 30% of the barriers differed by over 0.25 eV (14% of their mean), and the worst by 2.5 eV, which can reverse the change on switching. So such a difference may come from the face that was found, and not from the film or electrode."]}, {"quantity": "the electron barrier at the top electrode, with the polarisation pointing away from it, with HSE06's band edges, in eV", "methods_and_checks": ["Each is a shorted, periodic stack at 0 K, relaxed in r²SCAN+rVV10 in VASP from one domain, with interfaces that the learned potential PET-MAD proposed. The other methods are single points on that structure. The electrodes are strained onto the film, by amounts and in cells that can differ between members. An alloy is one ordered arrangement. A stack with an electrode of pure Fe, Co or Ni has collinear spin, and any other has no spin, even if it's magnetic. A barrier is the distance from the Fermi level to the film's band edge, extrapolated to its outermost cations along the straight line of the electrostatic potential at its middle's atoms, whose slope is the field. In a polar (001) fluorite that line is fitted with a tail from each face, which falls to 31% a plane, so its field is the one that the middle would have without the faces' distortions. The values with HSE06's edges are r²SCAN+rVV10's, moved by HSE06's shift of the edge in the film's bulk, so for one bulk their changes are r²SCAN+rVV10's own. These ideal interfaces miss our marks against measured ones, which are rough, oxidised and full of defects. Our 52 barriers with HSE06's edges are a mean of 0.6 eV (28%) off, counting three that we couldn't calculate as wholly wrong, and their changes between electrodes 0.47 eV (94%), with 71% of signs right. In GaN the Fermi level always came out too near the valence band, by up to 1.2 eV. In our own tests, HSE06 in the whole stack differed from its edges alone by a mean of 0.15 eV, and by up to 0.7 (25%). An electrode twice as thick moved two stacks' barriers by up to 0.07 eV (3%), and Quantum ESPRESSO matched VASP's PBEsol barriers to a mean of 0.01 eV (under 1%). Faces of nearly the same energy can have very different barriers, and the search can miss a lower one. Between HfO₂, Hf₀.₅Zr₀.₅O₂ and ZrO₂ on one electrode, beyond the usual shift between those films, 30% of the barriers differed by over 0.25 eV (14% of their mean), and the worst by 2.5 eV, which can reverse the change on switching. So such a difference may come from the face that was found, and not from the film or electrode."]}, {"quantity": "the electron barrier at the top electrode, with the polarisation pointing away from it, in eV", "methods_and_checks": ["Each is a shorted, periodic stack at 0 K, relaxed in r²SCAN+rVV10 in VASP from one domain, with interfaces that the learned potential PET-MAD proposed. The other methods are single points on that structure. The electrodes are strained onto the film, by amounts and in cells that can differ between members. An alloy is one ordered arrangement. A stack with an electrode of pure Fe, Co or Ni has collinear spin, and any other has no spin, even if it's magnetic. A barrier is the distance from the Fermi level to the film's band edge, extrapolated to its outermost cations along the straight line of the electrostatic potential at its middle's atoms, whose slope is the field. In a polar (001) fluorite that line is fitted with a tail from each face, which falls to 31% a plane, so its field is the one that the middle would have without the faces' distortions. These ideal interfaces miss our marks against measured ones, which are rough, oxidised and full of defects. Our 52 barriers with HSE06's edges are a mean of 0.6 eV (28%) off, counting three that we couldn't calculate as wholly wrong, and their changes between electrodes 0.47 eV (94%), with 71% of signs right. In GaN the Fermi level always came out too near the valence band, by up to 1.2 eV. In our own tests, HSE06 in the whole stack differed from its edges alone by a mean of 0.15 eV, and by up to 0.7 (25%). An electrode twice as thick moved two stacks' barriers by up to 0.07 eV (3%), and Quantum ESPRESSO matched VASP's PBEsol barriers to a mean of 0.01 eV (under 1%). Faces of nearly the same energy can have very different barriers, and the search can miss a lower one. Between HfO₂, Hf₀.₅Zr₀.₅O₂ and ZrO₂ on one electrode, beyond the usual shift between those films, 30% of the barriers differed by over 0.25 eV (14% of their mean), and the worst by 2.5 eV, which can reverse the change on switching. So such a difference may come from the face that was found, and not from the film or electrode."]}, {"quantity": "the upward polarisation in the film's middle, as a share of the bulk's at the same strain, after relaxing from the upward state", "methods_and_checks": ["Each is a shorted, periodic stack at 0 K, relaxed in r²SCAN+rVV10 in VASP from one domain, with interfaces that the learned potential PET-MAD proposed. The other methods are single points on that structure. The electrodes are strained onto the film, by amounts and in cells that can differ between members. An alloy is one ordered arrangement. A stack with an electrode of pure Fe, Co or Ni has collinear spin, and any other has no spin, even if it's magnetic. The barriers' changes on switching also miss our mark. Eight are a mean of 0.7 eV (130%) from measured ones, which is worse than guessing no change. SrRuO₃'s screening length on BaTiO₃ is 2.1 and 3.4 times two measured ones. An electrode twice as thick moved two stacks' changes by 0.05 eV (14 and 10%). Faces of nearly the same energy can have very different barriers, and the search can miss a lower one. Between HfO₂, Hf₀.₅Zr₀.₅O₂ and ZrO₂ on one electrode, beyond the usual shift between those films, 30% of the barriers differed by over 0.25 eV (14% of their mean), and the worst by 2.5 eV, which can reverse the change on switching. So such a difference may come from the face that was found, and not from the film or electrode."], "members": [{"member": "ending in KO", "note": "It has doubts on the k-mesh. ", "r²SCAN+rVV10": 0.74}, {"member": "ending in NbO₂", "note": "It has doubts on the k-mesh. ", "r²SCAN+rVV10": 0.71}]}, {"quantity": "the top electrode's electron barrier with the polarisation pointing away from it, less that with it pointing towards it, in eV", "methods_and_checks": ["Each is a shorted, periodic stack at 0 K, relaxed in r²SCAN+rVV10 in VASP from one domain, with interfaces that the learned potential PET-MAD proposed. The other methods are single points on that structure. The electrodes are strained onto the film, by amounts and in cells that can differ between members. An alloy is one ordered arrangement. A stack with an electrode of pure Fe, Co or Ni has collinear spin, and any other has no spin, even if it's magnetic. A barrier is the distance from the Fermi level to the film's band edge, extrapolated to its outermost cations along the straight line of the electrostatic potential at its middle's atoms, whose slope is the field. In a polar (001) fluorite that line is fitted with a tail from each face, which falls to 31% a plane, so its field is the one that the middle would have without the faces' distortions. A cubic electrode on a perovskite starts from one registry in both polarities, and otherwise each polarity has its own lowest interfaces. A change in their bonding can outweigh the imperfect screening, and reverse the sign. The barriers' changes on switching also miss our mark. Eight are a mean of 0.7 eV (130%) from measured ones, which is worse than guessing no change. SrRuO₃'s screening length on BaTiO₃ is 2.1 and 3.4 times two measured ones. An electrode twice as thick moved two stacks' changes by 0.05 eV (14 and 10%). Faces of nearly the same energy can have very different barriers, and the search can miss a lower one. Between HfO₂, Hf₀.₅Zr₀.₅O₂ and ZrO₂ on one electrode, beyond the usual shift between those films, 30% of the barriers differed by over 0.25 eV (14% of their mean), and the worst by 2.5 eV, which can reverse the change on switching. So such a difference may come from the face that was found, and not from the film or electrode."]}, {"quantity": "the top electrode's effective screening length, in Å", "methods_and_checks": ["Each is a shorted, periodic stack at 0 K, relaxed in r²SCAN+rVV10 in VASP from one domain, with interfaces that the learned potential PET-MAD proposed. The other methods are single points on that structure. The electrodes are strained onto the film, by amounts and in cells that can differ between members. An alloy is one ordered arrangement. A stack with an electrode of pure Fe, Co or Ni has collinear spin, and any other has no spin, even if it's magnetic. A barrier is the distance from the Fermi level to the film's band edge, extrapolated to its outermost cations along the straight line of the electrostatic potential at its middle's atoms, whose slope is the field. In a polar (001) fluorite that line is fitted with a tail from each face, which falls to 31% a plane, so its field is the one that the middle would have without the faces' distortions. The effective screening length is ε₀ times the barrier's change on switching, over the displacement field's. A cubic electrode on a perovskite starts from one registry in both polarities, and otherwise each polarity has its own lowest interfaces. A change in their bonding can outweigh the imperfect screening, and reverse the sign. The barriers' changes on switching also miss our mark. Eight are a mean of 0.7 eV (130%) from measured ones, which is worse than guessing no change. SrRuO₃'s screening length on BaTiO₃ is 2.1 and 3.4 times two measured ones. An electrode twice as thick moved two stacks' changes by 0.05 eV (14 and 10%). Faces of nearly the same energy can have very different barriers, and the search can miss a lower one. Between HfO₂, Hf₀.₅Zr₀.₅O₂ and ZrO₂ on one electrode, beyond the usual shift between those films, 30% of the barriers differed by over 0.25 eV (14% of their mean), and the worst by 2.5 eV, which can reverse the change on switching. So such a difference may come from the face that was found, and not from the film or electrode."]}, {"quantity": "the field along the polarisation, in MV/cm", "methods_and_checks": ["Each is a shorted, periodic stack at 0 K, relaxed in r²SCAN+rVV10 in VASP from one domain, with interfaces that the learned potential PET-MAD proposed. The other methods are single points on that structure. The electrodes are strained onto the film, by amounts and in cells that can differ between members. An alloy is one ordered arrangement. A stack with an electrode of pure Fe, Co or Ni has collinear spin, and any other has no spin, even if it's magnetic. A barrier is the distance from the Fermi level to the film's band edge, extrapolated to its outermost cations along the straight line of the electrostatic potential at its middle's atoms, whose slope is the field. In a polar (001) fluorite that line is fitted with a tail from each face, which falls to 31% a plane, so its field is the one that the middle would have without the faces' distortions. A cubic electrode on a perovskite starts from one registry in both polarities, and otherwise each polarity has its own lowest interfaces. A change in their bonding can outweigh the imperfect screening, and reverse the sign. The barriers' changes on switching also miss our mark. Eight are a mean of 0.7 eV (130%) from measured ones, which is worse than guessing no change. SrRuO₃'s screening length on BaTiO₃ is 2.1 and 3.4 times two measured ones. An electrode twice as thick moved two stacks' changes by 0.05 eV (14 and 10%). Faces of nearly the same energy can have very different barriers, and the search can miss a lower one. Between HfO₂, Hf₀.₅Zr₀.₅O₂ and ZrO₂ on one electrode, beyond the usual shift between those films, 30% of the barriers differed by over 0.25 eV (14% of their mean), and the worst by 2.5 eV, which can reverse the change on switching. So such a difference may come from the face that was found, and not from the film or electrode."]}]}